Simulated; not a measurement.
{"fragment": "CH3CHOH", "formula": "C2H5O", "covered_by": "PF3*, 3 in the cell, or 2.9 a nm²", "face": "Ru(0001)", "about": "Part of a network of reactions for the thermal atomic layer deposition of Ru on itself. The slab was cut from the crystal at rev-vdW-DF2's lattice (a = 2.711, c = 4.276 Å), and is 6.4 Å thick, with its lowest 50% of atoms held. In rev-vdW-DF2's tests of this slab with Cl, CO and an adatom, a finer k-mesh than the energies' moved an energy of adsorption by up to 0.01 eV (0.5%), a wider cell (where the site was the same) by 0.01 eV (0.6%), and more held layers by 0.07 eV (3.3%), where the percentages are of those energies' mean size.", "method": "Plane-wave PAW DFT in our DFT code. rev-vdW-DF2 made the structures and vibrations, from starts that learned potentials proposed, and r²SCAN+rVV10, optB88-vdW and RPBE are single points on those structures. optB88-vdW is close kin to rev-vdW-DF2, so their agreement shows little. RPBE has no dispersion, so it binds large fragments too weakly, to the slab and to each other. A star marks what is adsorbed. Energies are electronic, with no zero-point energy unless they say so. PET-MAD ran with D3 dispersion. The slab is Ru64, with its lowest 32 atoms held, in a cell of 1.02 nm² by 22.5 Å, with a dipole correction. Its k-mesh is 2×2 shifted for structures and 3×3 shifted for energies, which are extrapolated from a Gaussian smearing of 0.2 eV. Each energy had a search for lower electronic states. rev-vdW-DF2's also tested for a magnet, and the other methods have spin only where it found one. In a bond or a structure the slab's atoms are marked (s) and the layer's (l), and z is from the slab's highest atom under the layer alone. Atoms count as bonded within 1.22 times the sum of their covalent radii plus 0.1 Å, and hollows of different stacking aren't told apart. Wavenumbers are with the slab held still, so by the reduced mass the stretch of a bond to one of its atoms is too low, by up to about half where that atom is much the lighter. The layer is held still too, so the stretch of a heavy atom's bond to one of its light atoms can be several times too low. The layer's copies are spectators, and whatever the equation names is added to them. Every structure has that same count, which stay whole on the slab but are arranged anew, and its energy is taken against the layer alone, as its own search arranged it, which needn't be the lowest way. What is added can squeeze the spectators into the rest of a small cell, which can cost more than on a wide face at this coverage. Only a metal atom that is added, bare or in a complex, may bond to spectators, and not if one of its ligands is their like. Any other bond to one counts as another species, and so as another step. Whether such a layer would form, or last at a process's temperature, isn't tested here.", "the_layer_alone_in_rev-vdW-DF2": {"copies_by_their_bonds": {"P to 1 Ru": 3}}, "known_errors": ["Against 9 binding energies of H, O and small molecules on Ru, Rh and Ir, derived from measurements, the mean absolute error was 0.33 eV (29% of the mean size) in rev-vdW-DF2, 0.49 (43%) in r²SCAN+rVV10, 0.33 (29%) in optB88-vdW and 0.29 (25%) in RPBE. In rev-vdW-DF2, all of them were too strong. RPBE's error is mostly that of NH₃ and two alkanes, which it binds too weakly or not at all. In rev-vdW-DF2, 7 differences between them of over 0.2 eV (0.61 on average) were 25% off, and 100% had the right sign. So rev-vdW-DF2 missed our pass mark (0.2 eV and 25%, with differences under 50% off and 85% right in sign). Trends between faces are barely tested. No measured case had a halogen, a precursor or a large ligand, or was on Mo or a compound.", "That check is of clean faces. Among spectators only two values were checked, water's binding among O on Ru and CO's barrier to burning among O on Rh (with 0.44 of a layer, against the measured 0.5), and the mean absolute error was 0.18 eV (20% of the mean size) in rev-vdW-DF2, 0.33 (37%) in r²SCAN+rVV10, 0.18 (21%) in optB88-vdW and 0.27 (30%) in RPBE. These are too few for a pass.", "A lower arrangement may exist. A fragment that is no step's reactant has seldom had such a start.", "Of 161 random states and tops on covered faces, a search twice as long from another seed found one lower by over 0.1 eV for 29 (18%), by 1.12 eV at most, and only a higher one for 25. It found one for 1 of the 2 that had none.", "In 14 random cases with no spin in the narrower cells, VASP's r²SCAN+rVV10 gave the saddles' heights over their two ends within 0.008 eV of this program's on average (1.0% of their mean size), and 0.04 eV at worst."], "search": "The learned potential PET-MAD relaxed 72 starts, and then 32 changes to the lowest. Another learned potential relaxed the lowest again. DFT relaxed 5 of the proposed structures.", "reaction": "2 CH4(g) + H2O(g) → CH3CHOH* + 2.5 H2(g)", "its_energy_eV": {"covered": {"rev-vdW-DF2": 1.15, "r²SCAN+rVV10": 1.21, "optB88-vdW": 1.12, "RPBE": 2.52, "range": "1.40 eV, 93% of their mean size (0.09 eV without RPBE)", "signs": "agree"}, "clean": {"rev-vdW-DF2": 1.23, "r²SCAN+rVV10": 1.24, "optB88-vdW": 1.26, "RPBE": 2.47}}, "rise_from_the_clean_face_eV": {"rev-vdW-DF2": -0.08, "r²SCAN+rVV10": -0.03, "optB88-vdW": -0.14, "RPBE": 0.05, "range": "0.19 eV, of values near zero (0.11 eV without RPBE)", "signs": "differ, but only by RPBE's"}, "in_rev-vdW-DF2": {"bonded": "C to 2 Ru; H to 1 Ru; O to 1 Ru", "bonded_on_the_clean_face": "C to 2 Ru; H to 1 Ru; O to 1 Ru", "bonds_to_the_slab_Å": {"C5–Ru(s)": [2.15, 2.51], "H6–Ru(s)": [2.0], "O7–Ru(s)": [2.23]}, "own_bonds_Å": {"C1–H2": 1.1, "C1–H3": 1.1, "C1–H4": 1.1, "C1–C5": 1.52, "C5–H6": 1.15, "C5–O7": 1.48, "O7–H8": 0.98}, "bader_charge_e": -0.16, "bader_charges_e": {"C1": 0.03, "H2": 0.02, "H3": 0.03, "H4": 0.03, "C5": 0.17, "H6": -0.01, "O7": -1.01, "H8": 0.57}, "work_function_eV": {"the_layer_alone": 5.68, "with_it": 5.21}, "wavenumbers_cm-1": "76 132 157 205 233 301 393 466 589 754 950 984 1009 1109 1221 1318 1342 1412 1422 2415 2918 2988 3013 3527", "to_the_nearest_spectators_Å": ["H6–F(l) 2.49", "H8–F(l) 2.53", "O7–P(l) 3.36"], "structure_Å": "C1 0.00 0.00 3.01; H2 -0.76 -0.80 3.10; H3 0.01 0.60 3.93; H4 0.98 -0.49 2.89; C5 -0.29 0.88 1.80; H6 0.52 1.70 1.84; O7 -1.50 1.70 2.05; H8 -2.21 1.12 2.38; Ru(s) -0.50 -0.20 -0.04; Ru(s) 0.85 2.06 -0.10; Ru(s) -1.89 2.08 -0.11; F(l) 1.32 3.69 3.09; F(l) -4.49 0.17 2.95; P(l) -3.26 4.55 2.19"}, "run_times": ["a search for a fragment's layers with the learned potential PET-MAD (96 atoms): 1,696 s on 16 vCPUs (AMD EPYC).", "anneals by molecular dynamics, and relaxations with a learned potential, and not DFT (76 atoms): 89 s on one shared H100.", "relaxations with a learned potential, and not DFT, 2 runs (76 to 84 atoms): 1 to 2 s each on one shared H100.", "rev-vdW-DF2 relaxation of a slab in our DFT code, 9 runs (76 to 84 atoms): 71 to 661 s each on 16 vCPUs (AMD EPYC, Intel Xeon).", "rev-vdW-DF2 single point on a slab in our DFT code, with a search for lower electronic states, 4 runs (76 to 84 atoms): 54 to 371 s each on 16 vCPUs (AMD EPYC, Intel Xeon).", "a search for a fragment's poses with the learned potential PET-MAD (72 atoms): 508 s on 16 vCPUs (AMD EPYC).", "a search for a fragment's poses among spectators with the learned potential PET-MAD (84 atoms): 576 s on 16 vCPUs (Intel Xeon).", "r²SCAN+rVV10 single point on a slab in our DFT code, with a search for lower electronic states, 2 runs (76 to 84 atoms): 126 to 188 s each on 16 vCPUs (AMD EPYC).", "optB88-vdW single point on a slab in our DFT code, with a search for lower electronic states, 2 runs (76 to 84 atoms): 47 to 87 s each on 16 vCPUs (AMD EPYC, Intel Xeon).", "RPBE single point on a slab in our DFT code, with a search for lower electronic states, 2 runs (76 to 84 atoms): 32 to 69 s each on 16 vCPUs (AMD EPYC, Intel Xeon).", "rev-vdW-DF2 force constants of an adsorbate by finite differences in our DFT code, 2 runs (84 atoms): 384 to 725 s each on 16 vCPUs (AMD EPYC, Intel Xeon)."]}